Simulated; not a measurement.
{"formula": "NiSnBr6", "space_group": "P-31c", "property": "Bader charges", "method": {"name": "r²SCAN+U+rVV10 (U = 2.4 eV on Ni), with Bader's analysis of the density", "program": "our DFT code", "known_error": "In our tests on over 100 crystals, our DFT code's and VASP's mean charges of an element differed by 0.01 e in the median, and by about 0.3 e at most, in perchlorates, where our DFT code's match a calculation with all the electrons."}, "notes": ["A Bader charge is not an oxidation state: in a salt it's usually smaller, and in an alloy it also counts how the atoms share the space.", "Our own script averages the atoms' charges, and gives any maximum of the density on a bond between two like atoms of a non-metal or metalloid to those atoms.", "The values leave out spin–orbit coupling.", "The remaining notes are on the crystal's structure and ground state.", "In our tests on five chlorides and bromides, the gap in r²SCAN with a U was up to 1.5 eV too narrow.", "With spin–orbit coupling a gap in r²SCAN+U+rVV10 is usually too narrow, so it needn't be nearer the real one than the gap without.", "r²SCAN+U+rVV10 can choose the wrong magnetic order, or give one to a crystal that really has none."], "structure": {"cell": {"a": 6.502, "c": 12.394}, "sites": [["Ni", "2a", 0, 0, 0.25], ["Sn", "2c", "1/3", "2/3", 0.25], ["Br", "12i", 0.0118, 0.3261, 0.1296]], "relaxed_in": "r²SCAN+U+rVV10 (U = 2.4 eV on Ni)", "starting_structure": "a calculated one, made by putting other elements into a structure from the Materials Project or the Crystallography Open Database and relaxing it with the learned potential PET-OMat"}, "values": {"mean_charges_e": {"Ni": 1.02, "Sn": 1.79, "Br": -0.47}, "mean_basin_volumes_Å3": {"Ni": 11.1, "Sn": 14.5, "Br": 33.5}}, "ground_state": {"method": "r²SCAN+U+rVV10", "program": "our DFT code", "energy_above_hull_meV_per_atom": 0, "magnetic_order": "antiferromagnetic"}, "run_times": {"this_property": ["Our DFT code, r²SCAN+U+rVV10 single point with Bader charges (16 atoms, 108 k-points, spin-polarised): 55 s on 16 vCPUs (Intel Xeon)."]}}